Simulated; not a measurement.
{"formula": "BaLa2PtO5", "space_group": "P4/mbm", "property": "surface energy and band edges", "of": {"face": "(1 0 0)", "termination": "La, with 2 O at 0.23 Å beneath it as cut"}, "method": {"name": "r²SCAN on a slab, with HSE06 for the band edges that are marked so", "program": "dft", "known_error": "In our tests on ten faces, ionisation energies were on average 0.4 eV off in HSE06 and 0.8 in r²SCAN, and up to 1.1 and 1.7 too low (MgO), and seven faces' affinities 0.3 and 0.4 eV off on average, and up to 0.9 and 1.2; the surface energy is untested."}, "notes": ["The band edges are the crystal's own, and leave out the face's states in the gap.", "The cut breaks 14.6 La–O (2.34 to 2.55 Å) and 9.7 Ba–O (3.04 Å) bonds per nm², for the two new faces together.", "The slab is bare and stoichiometric. A learned potential (PET-OMat) chose its cut and starting positions, from which r²SCAN relaxed it, with its middle held. A reconstruction may have been missed.", "The remaining notes are on the crystal's structure and ground state.", "In our tests on compounds of Rh, Ir, Pd, Pt or Au with oxygen or a halogen, the gap in r²SCAN was typically 30 to 50% narrower than HSE06's, which may itself be too wide.", "With spin–orbit coupling a gap in r²SCAN is usually too narrow, so it needn't be nearer the real one than the gap without."], "caution": "Some of these results are doubtful; see the notes after them.", "values": {"surface_energy_J_per_m2": 1.35, "ionisation_energy_eV": 3.21, "electron_affinity_eV": 0.5, "ionisation_energy_hse06_eV": 3.87, "electron_affinity_hse06_eV": 0.21, "gap_at_face_eV": 2.07, "empty_surface_states_below_conduction_bottom_eV": 0.64, "tensile_surface_stress_averaged_over_directions_N_per_m": 0.3, "outer_atoms_move_out_from_slab_middle_A": {"La": -0.2}}, "structure": {"cell": {"a": 6.908, "c": 5.945}, "sites": [["Ba", "2a", 0, 0, 0], ["La", "4h", 0.1753, 0.6753, 0.5], ["Pt", "2d", 0, 0.5, 0], ["O", "2b", 0, 0, 0.5], ["O", "8k", 0.3586, 0.8586, 0.2464]], "relaxed_in": "r²SCAN", "starting_structure": "a measured one from the Crystallography Open Database", "slab": {"atoms": 54, "thickness_A": 20.7, "surface_cell": {"a": 5.94, "b": 6.91, "gamma": 90.0}}}, "ground_state": {"method": "r²SCAN", "program": "dft", "energy_above_hull_meV_per_atom": 0, "magnetic_order": "none"}, "notes_on_the_results": {"notes": ["The lowest of the face's empty states lies only 1.14 eV under the vacuum level, and so may reach well outside the face.", "The values leave out spin–orbit coupling, which takes the crystal's gap from 2.71 to 2.57 eV, and can move both band edges.", "Another cut of this face gives 1.42 J/m²."]}, "run_times": {"this_property": ["The learned potential PET-OMat, first guess at the structure, which DFT may not use (18 atoms): 12 s on 4 vCPUs (AMD EPYC).", "The learned potential PET-OMat, screening and relaxations of candidate slabs, 3 runs (at most 128 atoms): from 94 s (1 face) to 5.9 min (13 faces) on 16 vCPUs (AMD EPYC), summing to 11 min.", "r²SCAN relaxation in a fixed cell, 10 runs (cell with vacuum): from 27 s (36 atoms, 9 k-points, 6 steps) to 4.5 min (180 atoms, 4 k-points, 6 steps) on 16 vCPUs (AMD EPYC), summing to 17 min.", "r²SCAN single point, 10 runs (cell with vacuum): from 27 s (36 atoms, 25 k-points) to 4.8 min (180 atoms, 6 k-points) on 16 vCPUs (AMD EPYC), summing to 14 min.", "r²SCAN single point, 10 runs: from 15 s (18 atoms, 54 k-points) to 80 s (54 atoms, 6 k-points, cell with vacuum) on 4 vCPUs (AMD EPYC), summing to 6.7 min.", "r²SCAN single point with band energies, 5 runs (cell with vacuum): from 86 s (54 atoms, 12 k-points, bands at 22 k-points) to 10 min (180 atoms, 6 k-points, bands at 12 k-points) on 16 vCPUs (AMD EPYC), summing to 19 min.", "r²SCAN single point with band energies, 2 runs (18 atoms, 36 k-points, bands at 1 k-point): 9 s each on 4 vCPUs (AMD EPYC).", "HSE06 single point with band energies (18 atoms, 36 k-points, bands at 4 k-points): 28 s on 16 vCPUs (AMD EPYC).", "HSE06 single point, 4 runs (cell with vacuum): from 8.8 min (36 atoms, 6 k-points) to 88 min (54 atoms, 4 k-points) on 16 vCPUs (AMD EPYC), summing to 2.3 h.", "HSE06 single point, out of memory (108 atoms, 4 k-points, cell with vacuum): 53 s on 16 vCPUs (AMD EPYC).", "Together these used 54 vCPU-hours.", "These runs were for 5 cuts of its faces together."]}}